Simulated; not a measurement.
{"formula": "Mg2NbIr3", "space_group": "Cmmm", "property": "Mössbauer parameters", "of": {"nucleus": "193Ir"}, "method": {"name": "r²SCAN", "program": "dft", "known_error": "These runs use's own PAW data, which differ from the ground state's."}, "notes": ["Spin–orbit coupling is left out, which can move the gradients at and beside Ir. In our tests it moved some heavy elements' by next to nothing, and Bi's in Bi₂Se₃ by over half.", "Where the asymmetry is near 1, the signs and Vzz's axis say little."], "structure": {"cell": {"a": 4.438, "b": 13.311, "c": 6.204}, "sites": [["Mg", "2a", 0, 0, 0], ["Mg", "2d", 0, 0, 0.5], ["Mg", "4i", 0, 0.3329, 0], ["Nb", "4j", 0, 0.3395, 0.5], ["Ir", "4l", 0, 0.5, 0.2504], ["Ir", "8n", 0, 0.1695, 0.2575]], "relaxed_in": "r²SCAN", "starting_structure": "a calculated one from the Alexandria database"}, "values": {"sites": {"Ir1": {"isomer_shift_mm_per_s": 0.33, "quadrupole_splitting_mm_per_s": 1.63, "Vzz_1e21_V_per_m2": 9.42, "asymmetry": 0.87, "Vzz_axis": "along b"}, "Ir2": {"isomer_shift_mm_per_s": 0.4, "quadrupole_splitting_mm_per_s": -0.92, "Vzz_1e21_V_per_m2": -5.67, "asymmetry": 0.55, "Vzz_axis": "at 56° to its shortest bond (to Nb)"}}, "mean_isomer_shift_mm_per_s": 0.37}, "ground_state": {"method": "r²SCAN", "program": "dft", "energy_above_hull_meV_per_atom": 0, "magnetic_order": "none"}, "notes_on_the_results": {"notes": ["The parameters are for atoms at rest. Velocities are for the γ ray of 73 keV. The splitting has the sign of eQVzz, for the ground level's tabulated quadrupole moment Q of +751 mb (Stone, IAEA, INDC(NDS)-0833, 2021). A site's number counts its element's sites in the structure's order.", "By Löwdin's projections in the DFT code, Ir1's d orbitals hold 8.32 electrons, and dxy + dx²−y² − (dxz + dyz)/2 − dz² is +0.19, with z along the axis of Vzz; Ir2's d orbitals hold 8.24 electrons, and dxy + dx²−y² − (dxz + dyz)/2 − dz² is −0.08, with z along the axis of Vzz. These counts move charge from anions to cations, so they compare only between sites with like neighbours, and to about 0.03 electron. A positive imbalance makes Vzz more positive, but uneven p orbitals, which aren't counted, often outweigh it.", "The isomer shift is against Ir metal, from the density at the nucleus by a straight line that is fitted to the measured shifts of 7 sites. So few sites make the known error itself unsure, and five of them are complex ions, which we calculated in salts of our own choice."]}, "run_times": {"this_property": ["r²SCAN single point with electric field gradients (12 atoms, 1,050 k-points): 89 s on 4 vCPUs (Intel Xeon).", "r²SCAN single point with electric field gradients on a coarser k-mesh as a check (12 atoms, 480 k-points): 23 s on 4 vCPUs (Intel Xeon).", "r²SCAN single point (12 atoms, 480 k-points): 45 s on 4 vCPUs (AMD EPYC).", "Together these used 10 vCPU-minutes."]}}